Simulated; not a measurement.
{"formula": "CaIr4Sn6", "space_group": "I-42m", "property": "Mössbauer parameters", "of": {"nucleus": "193Ir"}, "method": {"name": "r²SCAN", "program": "dft", "known_error": "These runs use's own PAW data, which differ from the ground state's."}, "notes": ["Spin–orbit coupling is left out, which can move the gradients at and beside Ir and Sn. In our tests it moved some heavy elements' by next to nothing, and Bi's in Bi₂Se₃ by over half.", "Where the asymmetry is near 1, the signs and Vzz's axis say little."], "values": {"sites": {"Ir": {"isomer_shift_mm_per_s": -0.74, "quadrupole_splitting_mm_per_s": 1.09, "Vzz_1e21_V_per_m2": 6.37, "asymmetry": 0.83, "Vzz_axis": "at right angles to c"}}}, "structure": {"cell": {"a": 6.988, "c": 9.683}, "sites": [["Ca", "2a", 0, 0, 0], ["Ir", "8i", 0.1826, 0.1826, 0.4211], ["Sn", "4c", 0, 0.5, 0], ["Sn", "8i", 0.1659, 0.1659, 0.7027]], "relaxed_in": "r²SCAN", "starting_structure": "a calculated one, made by putting other elements into a structure from the Materials Project or the Crystallography Open Database and relaxing it with the learned potential PET-OMat"}, "ground_state": {"method": "r²SCAN", "program": "dft", "energy_above_hull_meV_per_atom": 0, "magnetic_order": "none"}, "notes_on_the_results": {"notes": ["The parameters are for atoms at rest. Velocities are for the γ ray of 73 keV. The splitting has the sign of eQVzz, for the ground level's tabulated quadrupole moment Q of +751 mb (Stone, IAEA, INDC(NDS)-0833, 2021).", "By Löwdin's projections in the DFT code, Ir's d orbitals hold 8.23 electrons, and dxy + dx²−y² − (dxz + dyz)/2 − dz² is +0.10, with z along the axis of Vzz. These counts move charge from anions to cations, so they compare only between sites with like neighbours, and to about 0.03 electron. A positive imbalance makes Vzz more positive, but uneven p orbitals, which aren't counted, often outweigh it.", "The isomer shift is against Ir metal, from the density at the nucleus by a straight line that is fitted to the measured shifts of 7 sites. So few sites make the known error itself unsure, and five of them are complex ions, which we calculated in salts of our own choice."]}, "run_times": {"this_property": ["r²SCAN single point with electric field gradients (11 atoms, 9×9×9 k-mesh): 2.2 min on 4 vCPUs (Intel Xeon).", "r²SCAN single point with electric field gradients on a coarser k-mesh as a check (11 atoms, 7×7×7 k-mesh): 31 s on 4 vCPUs (Intel Xeon).", "r²SCAN single point (11 atoms, 7×7×7 k-mesh): 43 s on 4 vCPUs (AMD EPYC).", "Together these used 14 vCPU-minutes."]}}